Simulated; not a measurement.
{"formula": "AgCrP2S6", "space_group": "P2/c", "property": "effective masses", "method": {"name": "r²SCAN+rVV10 without spin–orbit coupling or phonons, as the bare bands' conductivity masses, averaged over each edge's carriers at 300 K", "program": "The DFT code and BoltzTraP2 26.3.1", "known_error": "We have no test on magnets or on bands as narrow as its electrons', whose masses depend strongly on the functional, and whose real carriers often hop as small polarons."}, "notes": ["The layers lie in the bc plane.", "A carrier's mass is the harmonic mean over directions.", "The distance to the next band is the least at one k-point, among the states within 0.1 eV of the edge.", "The moments are held in their order, which a real crystal may have lost at 300 K. Another order, even of nearly the same energy, can halve or double a heavy mass.", "The remaining notes are on the crystal's structure and ground state.", "Without a U, the gap in r²SCAN+rVV10 of a compound with moments on an open d shell can be several times too narrow.", "r²SCAN+rVV10 can choose the wrong magnetic order, or give one to a crystal that really has none."], "structure": {"cell": {"a": 6.763, "b": 10.6, "c": 5.877, "beta": 105.82}, "sites": [["Ag", "2e", 0, 0.0626, 0.25], ["Cr", "2e", 0, 0.4217, 0.25], ["P", "4g", 0.1695, 0.2536, 0.797], ["S", "4g", 0.2282, 0.4232, 0.9913], ["S", "4g", 0.2375, 0.2696, 0.4825], ["S", "4g", 0.2847, 0.1033, 0.9818]], "relaxed_in": "r²SCAN+rVV10", "starting_structure": "a measured one from the Crystallography Open Database"}, "values": {"electron_mass_mₑ": 5.3, "electron_masses_by_direction_mₑ": {"at 12° from c": 2.6, "at 12° from the normal to the bc plane": 6.5, "along b": 48}, "electron_mass_within_layers_mₑ": 5.0, "electron_density_of_states_mass_mₑ": 6.2, "effective_density_of_conduction_states_at_300_K_per_cm3": 3.8e+20, "distance_to_the_next_conduction_band_of_its_spin_eV": 0.0, "hole_mass_mₑ": 2.0, "hole_masses_by_direction_mₑ": {"at 23° from the normal to the ab plane": 1.6, "along b": 2.2, "at 23° from a": 2.4}, "hole_mass_within_layers_mₑ": 2.0, "hole_density_of_states_mass_mₑ": 2.6, "effective_density_of_valence_states_at_300_K_per_cm3": 1e+20, "distance_to_the_next_valence_band_of_its_spin_eV": 0.0}, "ground_state": {"method": "r²SCAN+rVV10", "program": "dft", "energy_above_hull_meV_per_atom": 0, "magnetic_order": "antiferromagnetic"}, "notes_on_the_results": {"notes": ["The magnetic cell is twice as large as the crystal's primitive cell. That folds the bands, so the next band can be the same one, brought from another wavevector."]}, "run_times": {"this_property": ["r²SCAN+rVV10 single point with band energies, 10 runs (40 atoms, 48 k-points, spin-polarised): from 45 s (bands at 1 k-point) to 7.6 min (bands at 214 k-points) on 16 vCPUs, summing to 37 min.", "BoltzTraP2, band interpolation and Boltzmann transport (40 atoms, 28 bands, 486 irreducible k-points): 30 s on 4 vCPUs (AMD EPYC).", "Together these used 10 vCPU-hours."]}}